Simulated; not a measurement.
{"property": "adsorption energy", "adsorbate": "Ti(NMe2)4", "adsorbate_name": "tetrakis(dimethylamido)titanium", "adsorbate_formula": "C8H24N4Ti", "surface": "bare Ir(111)", "series": ["Adsorption of compounds of Ti on bare Ir(111), changing the ligands", "Adsorption of the compounds M(NMe2)4 on bare Ir(111), changing the central atom M", "Adsorption of Ti(NMe2)4 on the close-packed faces of bare metals, changing the metal"], "definition": "The energy of the slab with one adsorbate, less those of the relaxed clean slab and the free adsorbate, so that a negative one means binding. It has no zero-point, thermal or spin–orbit term.", "method": "Plane-wave PAW DFT, with a dipole correction and Gaussian smearing of 0.2 eV, extrapolated to none. r²SCAN+rVV10 relaxed the slabs at a cutoff of 570 eV with a shifted 2×2 mesh, and their energies are single points with a shifted 3×3 mesh. rev-vdW-DF2 and vdW-DF2 each relaxed the lowest structure and its references again, with no search of its own (so a looser form may be lower in it) and with the slab scaled to its own lattice, at 510 eV (570 for vdW-DF2). The free adsorbate is in a box, at Γ with 0.01 eV of smearing, relaxed from a conformer that the learned potential OrbMol chose. The DFT code's cutoffs are the middle of a smooth edge, and its single points have its search for lower electronic states. The slab's runs have no spin, and that with the adsorbate was tested for a magnetic state.", "slab": "The slab was cut from the bulk crystal, with 4 atomic layers. The lowest 2 are held at the bulk's places. Its cell has 64 Ir, and one adsorbate on one side, which is 0.98 per nm².", "search": "The learned potential PET-MAD with D3 and another learned potential proposed poses from 240 starts and 48 further moves. DFT took a few steps in 6 trials, and went on to relax 2. The search was for the whole molecule, and didn't look for its reactions, whose products may lie much lower. Starts were put in contact, so a barrier may lie between the gas and a structure here.", "known_errors": "Against 16 measured energies of NH₃ and small organic molecules on Cu, Ag, Au and Pt, r²SCAN+rVV10 failed our check. It missed them by 0.22 eV on average (31% of their mean), always binding too strongly, and changes between like cases by 0.22 eV (42%). The other methods' errors in the energies were 11% in rev-vdW-DF2, 34% in vdW-DF2 and 55% in RPBE (4 cases). None of those adsorbates had Ti. Against the RPA on its own structures, on Cu, Ru, Mo and TiN, r²SCAN+rVV10 bound molecules more strongly by 0.42 eV on average (44%, in 38 cases), and atoms and radicals by 0.45 eV (12%, in 17). rev-vdW-DF2 did so by 21% and 13%. In 70 random cases, two searches that were at least as thorough as this one differed by over 0.05 eV in five (by up to 1.2 eV, or about 50%), and in a sixth only one of them found a minimum with the molecule whole. So a lower structure is missed in a few per cent or more. In 25 cases, 1.3 to 2 times the area moved the energy by 0.02 eV on average (1%), and 0.19 at most. On ten metallic faces two more held layers moved CO's and O's energies by 0.06 eV on average (2%), and by 0.13 at most. ", "adsorption_energy_eV": {"r²SCAN+rVV10": -3.65, "rev-vdW-DF2": -2.96, "vdW-DF2": -1.54}, "agreement": "The 3 functionals agree on the sign. They span 2.11 eV, or 58% of r²SCAN+rVV10's value.", "log10_of_the_desorption_rate_per_s": {"about": "Only an estimate, which takes the binding energy for the barrier. Its prefactor of 1e16 per second is assumed, and could be off by two or three powers of ten. Each 0.1 eV of error in the energy is about another, and r²SCAN+rVV10 mostly binds too strongly, so the true rate is probably higher, and may lie outside the range. A reaction may come first.", "150 °C": {"r²SCAN+rVV10": -27, "range_over_the_functionals": [-27, -2]}, "300 °C": {"r²SCAN+rVV10": -16, "range_over_the_functionals": [-16, 2]}}, "in_r²SCAN+rVV10": {"geometry": {"about": "A bond here is a distance within 0.4 Å of the sum of two covalent radii, or 0.3 Å with H.", "binding": "Its Ti is bonded to 1 Ir of the surface; 3 of its N are each bonded to 1 Ir of the surface.", "bonds_to_the_surface": {"adsorbate Ti (which had bonds to 4 N) to surface Ir": {"ang": [2.74], "bond_index_ICOBI": [0.36]}, "adsorbate N (which had bonds to 2 C and 1 Ti) to surface Ir": {"ang": [2.15, 2.15, 2.16], "bond_index_ICOBI": [0.42, 0.42, 0.41]}}, "height_of_its_lowest_N_over_the_outermost_Ir_ang": 2.3, "its_most_changed_bonds_free_and_adsorbed_ang": {"Ti–N": [[1.913, 2.047], [1.913, 2.038], [1.913, 2.037], [1.913, 1.987]], "C–N": [[1.442, 1.471], [1.442, 1.468], [1.442, 1.466], [1.447, 1.471]], "C–H": [[1.1, 1.085], [1.101, 1.086], [1.1, 1.087], [1.094, 1.107]]}, "largest_move_in_the_slab_but_for_H_ang": {"Ir": 0.26}, "shortest_distance_to_its_periodic_images_ang": 3.08}, "parts_of_the_energy_eV": {"straining_the_slab": 0.88, "straining_the_adsorbate": 1.8, "between_its_periodic_images_without_the_slab": -0.05, "joining_the_two_in_those_shapes": -6.28}, "rVV10's_term_within_the_whole_eV": -1.54, "bader_charges_e": {"net_on_the_adsorbate's_atoms": 0.29, "at_its_closest_bonds_before_and_after": {"adsorbate Ti (which had bonds to 4 N)": [2.07, 1.97], "adsorbate N (which had bonds to 2 C and 1 Ti)": [-1.22, -1.1], "surface Ir": [-0.07, -0.02]}}, "dipole_of_the_free_adsorbate_debye": 0.01, "work_function_clean_and_covered_eV": [5.63, 3.41], "d_band_centre_of_the_clean_site_from_the_fermi_level_eV": {"Ir": -2.32}, "other_relaxed_structures": [{"binding": "Its Ti is bonded to 1 Ir of the surface; 3 of its N are each bonded to 1 Ir of the surface.", "closest_bonds": ["adsorbate Ti (which had bonds to 4 N) to surface Ir, 2.74 Å", "adsorbate N (which had bonds to 2 C and 1 Ti) to surface Ir, 2.14 Å"], "energy_from_the_same_zero_eV": -3.59}], "structure": {"about": "In Å, from the slab's nearest atom, with z along the outward normal.", "cell_ang": [[10.844, 0.0, 0.0], [-5.422, 9.391, 0.0], [0.0, 0.0, 31.0]], "adsorbate": ["Ti -1.45 0.81 2.27", "C -0.35 1.46 4.95", "N -1.45 0.81 4.25", "C -2.33 0.28 5.27", "H -0.72 2.27 5.60", "H 0.18 0.74 5.60", "H 0.38 1.89 4.27", "H -1.80 -0.44 5.91", "H -3.19 -0.22 4.86", "H -2.69 1.08 5.94", "C -0.29 3.64 2.59", "N -1.42 2.85 2.11", "C -2.62 3.49 2.68", "H -0.37 3.80 3.67", "H 0.67 3.18 2.34", "H -0.30 4.63 2.10", "H -2.58 3.42 3.78", "H -3.53 3.03 2.31", "H -2.65 4.55 2.39", "C 0.28 -1.54 2.69", "N 0.32 -0.18 2.11", "C 1.57 0.41 2.60", "H -0.57 -2.10 2.31", "H 0.23 -1.47 3.78", "H 1.18 -2.09 2.39", "H 1.65 1.47 2.34", "H 1.66 0.27 3.68", "H 2.43 -0.10 2.12", "C -4.45 0.43 2.62", "N -3.22 -0.21 2.16", "C -3.29 -1.60 2.61", "H -4.54 0.38 3.71", "H -4.52 1.47 2.30", "H -5.33 -0.09 2.19", "H -4.17 -2.10 2.15", "H -2.41 -2.17 2.31", "H -3.41 -1.65 3.70"], "nearest_atoms_of_the_slab": ["Ir 0.00 0.00 0.00", "Ir -1.43 2.46 0.00", "Ir -2.83 0.01 0.04", "Ir -0.06 4.76 -0.24", "Ir 2.67 0.04 -0.24", "Ir -4.15 -2.32 -0.24", "Ir -5.51 0.04 -0.24", "Ir -2.79 4.77 -0.24", "Ir 1.31 -2.33 -0.24", "Ir -1.42 -2.34 -0.23", "Ir -4.17 2.41 -0.23", "Ir 1.32 2.41 -0.23", "Ir -6.85 2.40 -0.22", "Ir -1.42 7.08 -0.22", "Ir -2.77 -4.66 -0.22", "Ir -0.07 -4.66 -0.22"]}}, "as_the_other_functionals_relaxed_it": {"rev-vdW-DF2": {"lattice_longer_by_percent": 0.6, "bond_from_its_Ti_to_Ir_ang": 2.76}, "vdW-DF2": {"lattice_longer_by_percent": 4.0, "bond_from_its_Ti_to_Ir_ang": 2.84}}, "orbital_levels_from_the_vacuum_eV": {"about": "An empty level within 1.2 eV of the vacuum is left out.", "r²SCAN+rVV10": {"free_adsorbate": {"highest_filled": -4.76, "lowest_empty": -1.29}}}, "runs_below": "They are those on the slab with its adsorbate, and any that ran out of memory. The references' had like inputs, and are left out with their warnings. The first steps were stopped after six on purpose, which the DFT code can call a failure.", "run_times": ["run in the DFT code that needed more memory: 79 s on 8 vCPUs (AMD EPYC).", "relaxations with a learned potential, and not DFT (101 atoms): 62 s on one shared H100.", "search for poses with the learned potential PET-MAD-S 1.6.0 and D3 (101 atoms): 1,461 s on 16 vCPUs (AMD EPYC).", "r²SCAN+rVV10 first steps from several poses in the DFT code, 2 runs (101 atoms): 658 to 1,786 s each on 8 vCPUs (AMD EPYC, Intel Xeon).", "r²SCAN+rVV10 relaxation, 2 runs (101 atoms): 184 to 230 s each on 8 vCPUs (Intel Xeon).", "r²SCAN+rVV10 single point (101 atoms): 1,888 s on 16 vCPUs (Intel Xeon).", "r²SCAN+rVV10 single point (101 atoms): 622 s on 8 vCPUs (Intel Xeon).", "rev-vdW-DF2 relaxation (101 atoms): 196 s on 8 vCPUs (Intel Xeon).", "rev-vdW-DF2 single point (101 atoms): 75 s on 16 vCPUs (AMD EPYC).", "vdW-DF2 relaxation (101 atoms): 660 s on 8 vCPUs (AMD EPYC).", "vdW-DF2 single point (101 atoms): 91 s on 16 vCPUs (AMD EPYC)."]}